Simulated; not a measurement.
{"formula": "Cs4NaPu3Br12", "space_group": "C2/m", "property": "relaxed structure and formation energy", "method": {"name": "r²SCAN+U (U = 1 eV on Pu)", "program": "dft", "known_error": "On 18 oxides and halides of Np and Pu in our tests, each left out of the fit of its elements' energies, it missed measured formation enthalpies by 0.04 eV per atom on average, but, partly against estimated enthalpies, it put some halides 0.05 to 0.27 too low."}, "notes": ["A learned potential took the relaxation's first steps, and DFT finished it. No distortion of lower symmetry was looked for, except any that an order of spins or orbitals brings, so the crystal may be unstable against one.", "The values with spin–orbit coupling rest on a further run, with no atom moved and the spins started along c. All the others leave it out.", "The hull is built from a list of measured and predicted phases of these elements, in the same method. Most of those were relaxed by a learned potential and then loosely by DFT, which in a few left the potential's cell as it was.", "The energies of the metals with a U, and of O₂, F₂ and Cl₂, each have a shift that is fitted to measured formation enthalpies.", "The density takes Pu's mass number as 244.", "The states at the Fermi level are averaged over about 0.1 eV.", "A label such as Cs1 counts that element's sites, in the structure's order.", "The formation energy is relative to bcc Cs, bcc Na, Pu's fitted energy and solid Br₂.", "Our list of phases has no other structure of this formula, so none was compared.", "In our tests, r²SCAN+U put plutonium's dihalides, Pu₂Cl₅ and Pu₂Br₅ 40 to 110 meV per atom below mixtures of the metal and the trihalide. That is doubtful, since a study of the phase diagram of Pu and PuCl₃ found no lower chloride (Los Alamos report LADC-5728).", "The moments on plutonium are the spins alone, without the orbital moment, which opposes the spin and is usually as large or larger. The real moments on plutonium, and their order, may be quite different, and in many such metals they vanish. With five 5f electrons plutonium's real moment is about 1 μB at most, and with six it is zero, so a larger spin here doesn't mean a larger real moment.", "Plutonium has no stable isotope, so this crystal is radioactive.", "The formation energy isn't corrected for spin–orbit coupling.", "r²SCAN+U can choose the wrong magnetic order, or give one to a crystal that really has none."], "caution": "Some of these results are doubtful; see the notes after them.", "structure": {"cell": {"a": 11.602, "b": 16.618, "c": 10.089, "beta": 124.93}, "sites": [["Cs", "2a", 0, 0, 0], ["Cs", "2b", 0, 0.5, 0], ["Cs", "4f", 0.25, 0.25, 0.5], ["Na", "2c", 0, 0, 0.5], ["Pu", "2d", 0, 0.5, 0.5], ["Pu", "4e", 0.25, 0.25, 0], ["Br", "4g", 0, 0.2163, 0], ["Br", "4i", 0.2212, 0, 0.4388], ["Br", "8j", 0.0867, 0.3727, 0.7458], ["Br", "8j", 0.1604, 0.1272, 0.7503]], "relaxed_in": "r²SCAN+U (U = 1 eV on Pu)", "before_relaxation": {"source": "a calculated one from the Alexandria database", "space_group": "Im-3m", "cell": {"a": 11.742}, "sites": [["Cs", "8c", 0.25, 0.25, 0.25], ["Na", "2a", 0, 0, 0], ["Pu", "6b", 0, 0.5, 0.5], ["Br", "12d", 0.25, 0, 0.5], ["Br", "12e", 0.2527, 0, 0]]}}, "values": {"formation_energy_eV_per_atom": -2.007, "energy_above_hull_meV_per_atom": 0, "band_gap_eV": 0.0, "states_at_fermi_level_per_eV_per_atom": 0.5, "unenhanced_sommerfeld_coefficient_mJ_per_K2_per_mol_of_atoms": 1.18, "density_g_per_cm3": 4.68, "volume_Å3_per_atom": 39.87, "magnetic_order": "ferromagnetic", "kind_of_order_is_decided_in_this_method": true, "net_moment_μB_per_formula_unit": 17.0, "band_gap_with_spin_orbit_eV": 0.0, "states_at_fermi_level_with_spin_orbit_per_eV_per_atom": 0.52, "dimensions_of_bonding": 3, "is_polar": false, "nearest_neighbours_Å": {"Pu–Br": 2.92, "Na–Br": 2.96, "Cs–Br": 3.59}, "neighbours": {"Cs1": "12 Br (4 at 3.59 to 3.63 and 8 at 4.43 to 4.47 Å) [distorted CsBr₁₂ cuboctahedron]", "Cs2": "12 Br (8 at 3.87 to 3.88 and 4 at 4.64 to 4.72 Å) [distorted CsBr₁₂ cuboctahedron]", "Cs3": "12 Br at 3.80 to 4.41 Å", "Na": "6 Br (2 at 2.96 and 4 at 2.99 Å) [NaBr₆ octahedron]", "Pu1 and Pu2": "6 Br at 2.92 to 2.96 Å [PuBr₆ octahedron]", "Br1": "2 Pu at 2.95 Å (158° apart) and 3 Cs (1 at 3.59 and 2 at 4.17 Å)", "Br2": "1 Pu at 2.92 Å, 1 Na at 2.96 Å and 4 Cs (1 at 3.63, 2 at 4.19 and 1 at 4.64 Å)", "Br3": "2 Pu at 2.96 Å (164° apart) and 4 Cs (2 at 3.80 to 3.88 and 2 at 4.39 to 4.47 Å)", "Br4": "1 Pu at 2.93 Å, 1 Na at 2.99 Å and 4 Cs (2 at 3.82 to 3.87 and 2 at 4.41 to 4.43 Å)"}, "lowest_mixture_of_other_formulas": [{"formula": "Cs3PuBr6", "space_group": "P2_1/c", "share_of_atoms": 0.485, "formation_energy_eV_per_atom": -2.081, "structure_is_by_analogy": true}, {"formula": "Cs4Pu6Br19", "space_group": "I23", "share_of_atoms": 0.396, "formation_energy_eV_per_atom": -2.036, "structure_is_from": "Alexandria"}, {"formula": "NaBr", "space_group": "Fm-3m", "share_of_atoms": 0.1, "formation_energy_eV_per_atom": -1.807, "structure_is_from": "the Materials Project"}, {"formula": "Pu", "share_of_atoms": 0.02}], "energy_above_that_mixture_meV_per_atom": -12}, "notes_on_the_results": {"notes": ["The crystal's relaxation moved far from the starting structure.", "The crystal's relaxation began in space group Im-3m with 20 atoms in the primitive cell, and didn't keep that symmetry.", "Through its 6 Br, Na shares corners with 6 Pu. Through its 6 Br, each Pu shares corners with 2 Na and 4 Pu (Pu–Br–Pu 158 to 164°). That count leaves out Cs.", "The lowest calculated mixture of competing phases rests on the fitted energy of Pu, with which that metal's compounds can be off by 1 eV for each of its atoms. Alloys and other metal-rich compounds of Pu are left out in r²SCAN+U, and one of them might lower the mixture.", "Occupations of the f shells' natural orbitals, out of 1 for each spin, with U = 1 eV on Pu: Pu2, majority 1.00 × 3, 0.99 × 2, 0.67, 0.04 and minority 0.02 × 3, 0.01 × 3, 0.00; Pu1, majority 1.00 × 3, 0.99 × 2, 0.68, 0.04 and minority 0.02 × 3, 0.01 × 3, 0.00. These 5f orbitals are found without spin–orbit coupling, which would mix them, so the real states are combinations of them.", "The electrons with a U may settle in several states, and this is the lowest that a search found in this cell. The orbitals with a U have less symmetry than the starting structure, and the atoms were free to follow. An order of f orbitals can distort a crystal far more here than it really does.", "Its Fermi level lies about 0.2 eV above a gap of about 0.6 eV, with 2 electrons between them for every 20 atoms, and about 0.1 eV below a gap of about 0.9 eV, with 1 hole between them for every 20 atoms.", "The crystal comes out as a metal with its U, which suits insulators: a U favours moments, and an order of charges or orbitals that would open a gap can be missed."]}, "run_times": {"relaxation_and_ground_state": ["The learned potential PET-OMat, first guess at the structure, which DFT may not use (20 atoms): 5 s on 4 vCPUs (AMD EPYC).", "r²SCAN+U single point, 8 runs (20 atoms, spin-polarised): from 97 s (8 k-points, light settings) to 4.0 min (3×3×3 k-mesh) on 4 vCPUs (Intel Xeon), summing to 22 min.", "r²SCAN+U single point, 15 runs (spin-polarised): from 18 s (20 atoms, 36 k-points, light settings) to 14 min (20 atoms, 16 k-points) on 16 vCPUs, summing to 37 min.", "r²SCAN+U search for the lowest filling of the orbitals, 4 runs (20 atoms, spin-polarised, light settings): from 94 s (4 k-points) to 12 min (2×2×2 k-mesh) on 4 vCPUs (Intel Xeon), summing to 32 min.", "r²SCAN+U relaxation, 8 runs (spin-polarised): from 2.2 min (20 atoms, 108 k-points, 2 steps) to 76 min (40 atoms, 54 k-points, 3 steps) on 16 vCPUs, summing to 2.0 h.", "r²SCAN+U relaxation, 4 runs (spin-polarised): from 23 min (20 atoms, 5×5×5 k-mesh, 4 steps) to 2.4 h (20 atoms, 5×5×5 k-mesh, 17 steps) on 32 vCPUs (Intel Xeon), summing to 4.7 h.", "r²SCAN+U relaxation, with its SCF unconverged, 2 runs (20 atoms, spin-polarised): 3.8 min (108 k-points) and 12 min (5×5×5 k-mesh) on 16 vCPUs.", "r²SCAN+U single point with band energies, 2 runs (20 atoms, 5×5×5 k-mesh, spin-polarised): 1.8 min (bands at 84 k-points) and 5.6 min (bands at 10 k-points) on 16 vCPUs.", "r²SCAN+U single point with density of states (20 atoms, 3×3×3 k-mesh, 6×6×6 k-mesh for the density of states, spin-polarised): 2.2 min on 16 vCPUs (Intel Xeon).", "r²SCAN+U+SOC single point with density of states (20 atoms, 3×3×3 k-mesh, 6×6×6 k-mesh for the density of states): 25 min on 32 vCPUs (Intel Xeon).", "Together these used 214 vCPU-hours."]}}